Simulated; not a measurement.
{"formula": "Tl2Ag2PdO6", "space_group": "C2/m", "property": "relaxed structure and formation energy", "method": {"name": "r²SCAN", "program": "our DFT code", "known_error": "On oxides and halides in our tests, it missed measured formation enthalpies by 0.07 eV per atom and volumes by 1% on average. Its competing phases and elements may have used any of our builds. Put on one zero, their energies agreed within 0.13 meV per atom in nine of ten, but about one magnetic run in fifty ended in another state."}, "notes": ["The values with spin–orbit coupling rest on a further run, with no atom moved. All the others leave it out. In our tests on six compounds, our DFT code and VASP differed by 0.01 eV per atom on average in the coupling's effect on the formation energy.", "The hull is built from a list of measured and predicted phases of these elements, in the same method. Most of those were relaxed by a learned potential and then loosely by DFT, which in a few left the potential's cell as it was.", "In our tests the cohesive energies of 22 transition metals missed by 0.4 eV per atom on average, and a compound carries its elements' errors in proportion.", "Without spin–orbit coupling, which lowers free atoms of Tl, Pb, Bi and Po, the cohesive energy is too high.", "A label such as O1 counts that element's sites, in the structure's order.", "Our list of phases has no other structure of this formula, so none was compared.", "r²SCAN puts Cu's and Ag's filled d levels too high, so such a compound's gap is typically 0.8 to 1.5 eV too narrow, and can close."], "caution": "Some of these results are doubtful; see the notes after them.", "values": {"formation_energy_eV_per_atom": -0.524, "energy_above_hull_meV_per_atom": 60, "cohesive_energy_eV_per_atom": 3.35, "band_gap_eV": 0.56, "gap_is_direct": false, "least_direct_gap_eV": 0.62, "density_g_per_cm3": 7.93, "volume_Å3_per_atom": 15.74, "magnetic_order": "none", "formation_energy_with_spin_orbit_eV_per_atom": -0.507, "band_gap_with_spin_orbit_eV": 0.55, "least_direct_gap_with_spin_orbit_eV": 0.61, "dimensions_of_bonding": 3, "is_polar": false, "nearest_neighbours_Å": {"Pd–O": 1.99, "Ag–O": 2.1, "Tl–O": 2.25}, "neighbours": {"Tl": "6 O (2 at 2.25, 2 at 2.29 and 2 at 2.36 Å) [TlO₆ octahedron, angles 72 to 102°]", "Ag": "2 O at 2.10 Å (180° apart) and 1 Ag at 2.97 Å [2 more O at 3.02 Å]", "Pd": "6 O (2 at 1.99 and 4 at 2.01 Å) [PdO₆ octahedron, angles 85 to 95°]", "O1": "1 Pd at 1.99 Å and 2 Tl at 2.25 Å", "O2": "1 Pd at 2.01 Å, 1 Ag at 2.10 Å and 2 Tl at 2.29 and 2.36 Å"}, "shortest_distances_of_other_pairs_Å": {"Tl–Tl": 3.22, "Tl–Pd": 3.3, "Ag–Pd": 3.38, "Tl–Ag": 3.56}, "lowest_mixture_of_other_formulas": [{"formula": "Tl2Pd2O7", "space_group": "Fd-3m", "share_of_atoms": 0.5, "formation_energy_eV_per_atom": -0.725, "structure_is_by_analogy": true}, {"formula": "TlAgO2", "space_group": "P6_3/mmc", "share_of_atoms": 0.364, "formation_energy_eV_per_atom": -0.553, "structure_is_from": "the Materials Project"}, {"formula": "Ag2O", "space_group": "Pn-3m", "share_of_atoms": 0.136, "formation_energy_eV_per_atom": -0.148, "structure_is_from": "the Materials Project"}], "energy_above_that_mixture_meV_per_atom": 60}, "structure": {"cell": {"a": 5.766, "b": 9.875, "c": 6.081, "beta": 90.12}, "sites": [["Tl", "4g", 0, 0.3372, 0], ["Ag", "4h", 0, 0.1502, 0.5], ["Pd", "2a", 0, 0, 0], ["O", "4i", 0.2959, 0, 0.1704], ["O", "8j", 0.1368, 0.1504, 0.8202]], "relaxed_in": "r²SCAN", "before_relaxation": {"source": "a calculated one from the Alexandria database", "space_group": "C2/m", "cell": {"a": 5.884, "b": 10.035, "c": 6.298, "beta": 94.49}, "sites": [["Tl", "4g", 0, 0.3376, 0], ["Ag", "4h", 0, 0.149, 0.5], ["Pd", "2a", 0, 0, 0], ["O", "4i", 0.3093, 0, 0.1652], ["O", "8j", 0.1226, 0.1509, 0.8242]]}}, "notes_on_the_results": {"notes": ["DFT reaches this structure both by itself and after a learned potential has taken the relaxation's first steps. No distortion of lower symmetry was looked for, except any that an order of spins or orbitals brings, so the crystal may be unstable against one.", "With a gap as narrow as this crystal's, r²SCAN can put the wrong valley lowest, as it does in Ge.", "Through its 6 O, Tl shares edges with 3 Tl and 3 Pd. Through its 6 O, Pd shares edges with 6 Tl. That count leaves out Ag.", "The formation energy is relative to hcp Tl, fcc Ag, fcc Pd (ferromagnetic in r²SCAN, unlike the real metal; the moments lower that metal by about 10 meV per Pd atom) and O₂ molecules.", "No lower state came from starting with parallel or opposed spins.", "The band gap is indirect, from a point near k = (0.21, 0, −0.27) to Γ. The least direct gap lies at Γ. Here k is in the reciprocal axes of the conventional cell."]}, "run_times": {"relaxation_and_ground_state": ["The learned potential PET-MAD, first guess at the structure, which DFT may not use (11 atoms): 19 s on 4 vCPUs (AMD EPYC).", "Our DFT code, r²SCAN single point, 8 runs (11 atoms): from 13 s (72 k-points) to 45 s (256 k-points) on 4 vCPUs (Intel Xeon), summing to 4.0 min.", "Our DFT code, r²SCAN relaxation (11 atoms, 5×5×5 k-mesh, 7 steps): 15 s on 16 vCPUs (Intel Xeon).", "Our DFT code, r²SCAN relaxation (11 atoms, 60 k-points, 6 steps): 40 s on 4 vCPUs (Intel Xeon).", "Our DFT code, r²SCAN single point with band energies (11 atoms, 128 k-points, bands at 213 k-points): 16 s on 16 vCPUs (Intel Xeon).", "Our DFT code, r²SCAN single point with band energies (11 atoms, 128 k-points, bands at 15 k-points): 31 s on 4 vCPUs (Intel Xeon).", "Our DFT code, r²SCAN+SOC single point with band energies (11 atoms, 72 k-points, bands at 13 k-points): 14 s on 16 vCPUs (Intel Xeon).", "Together these used 34 vCPU-minutes."]}}